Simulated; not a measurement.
{"formula": "CoB", "space_group": "Pnma", "property": "plasma frequency and Fermi velocity", "method": {"name": "r²SCAN", "program": "The DFT code and BoltzTraP2 26.3.1", "known_error": "In our tests on 28 metals, its plasma frequencies missed the measured ones by 13% in the median and were mostly too high, most of all in the magnets Fe and FeSn, at 1.7 and 2.6 times the measured."}, "notes": ["BoltzTraP2 interpolated the bands from 1350 irreducible k-points. The sums over the Fermi surface are at 300 K, without spin–orbit coupling. The plasma frequency is Drude's, unscreened. All electrons are taken to have one mean free path λ, which isn't calculated. Correlations that make electrons heavier are left out."], "caution": "Some of these results are doubtful; see the notes after them.", "values": {"plasma_frequency_eV": 0.71, "rms_fermi_velocity_1e5_m_per_s": 1.32, "resistivity_times_mean_free_path_1e-16_ohm_m2": 143, "lowest_plasma_frequency_eV": 0.68, "highest_plasma_frequency_eV": 0.73, "resistivity_times_mean_free_path_along_best_axis_1e-16_ohm_m2": 142, "resistivity_times_mean_free_path_along_worst_axis_1e-16_ohm_m2": 146}, "structure": {"cell": {"a": 5.114, "b": 3.044, "c": 3.881}, "sites": [["Co", "4c", 0.1772, 0.25, 0.1276], ["B", "4c", 0.0322, 0.25, 0.6251]], "relaxed_in": "r²SCAN", "starting_structure": "a measured one from the Crystallography Open Database"}, "ground_state": {"method": "r²SCAN", "program": "dft", "energy_above_hull_meV_per_atom": 0, "magnetic_order": "none"}, "notes_on_the_results": {"notes": ["The plasma frequency is 0.73 eV along c, 0.70 along a and 0.68 along b, with a root mean square of 0.71.", "The resistivity times λ is 142 × 10⁻¹⁶ Ω m² along a, 142 along b and 146 along c, with a harmonic mean of 143.", "In this method it has few carriers, whose number rests on a slight overlap of the bands, so these figures are only rough.", "The remaining notes are on the crystal's structure and ground state.", "The ground state's bands, in r²SCAN, touch or overlap only slightly, and that functional can close a real gap."]}, "run_times": {"this_property": ["r²SCAN single point with band energies, 3 runs (8 atoms, 756 k-points): from 12 s (bands at 210 k-points) to 33 s (bands at 320 k-points) on 4 vCPUs, summing to 57 s.", "r²SCAN single point with band energies, 2 runs (8 atoms, 756 k-points): 8 s (bands at 1,350 k-points) and 12 s (bands at 520 k-points) on 16 vCPUs.", "BoltzTraP2, band interpolation and Boltzmann transport, 3 runs (8 atoms, 6 bands): from 4 s (210 irreducible k-points) to 17 s (1,350 irreducible k-points) on 4 vCPUs, summing to 25 s.", "Together these used 11 vCPU-minutes."]}}